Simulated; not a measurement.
{"formula": "LaZr3F15", "space_group": "R3m", "property": "Seebeck coefficient against doping and temperature", "of": {"carriers": "electrons"}, "method": {"name": "Boltzmann equation at a constant relaxation time, on HSE06's bands with spin–orbit coupling, as our own script fitted them to its levels and r²SCAN's", "program": "The DFT code and BoltzTraP2 26.3.1", "known_error": "In our only tests with gaps over 1 eV in r²SCAN, on three oxides and TiCoSb, whose gaps reach 2.2 eV, it fell short of all 14 measured coefficients, typically by a third."}, "notes": ["BoltzTraP2 interpolated the bands from 26 k-points that symmetry leaves distinct, and misses further points near the edges by about 2 meV.", "Each mass is that of one parabolic band with as many electrons and the same conductivity or Seebeck coefficient.", "The values without an axis are for grains of all orientations side by side.", "While one sign of carrier conducts, the coefficient depends on how the relaxation time changes with energy, and not on its length. The second set of values has scattering in proportion to the density of states, which in doped crystals missed measurements by more, nearly always falling short, and sometimes had the wrong sign.", "Doping only moves the Fermi level in the static crystal's bands, which is crude at 10²¹ per cm³. Phonon drag and polarons are left out, and whether the crystal can be so doped or so heated isn't calculated.", "The remaining notes are on the crystal's structure and ground state.", "The gap of a halide in r²SCAN is typically 25 to 35% too narrow, by our tests."], "caution": "Some of these results are doubtful; see the notes after them.", "structure": {"cell": {"a": 12.407, "c": 6.213}, "sites": [["La", "3a", 0, 0, 0.0217], ["Zr", "9b", 0.1442, 0.8558, 0.5161], ["F", "9b", 0.0741, 0.9259, 0.3107], ["F", "9b", 0.0801, 0.9199, 0.755], ["F", "9b", 0.2189, 0.7811, 0.7028], ["F", "18c", 0.0802, 0.3746, 0.2954]], "relaxed_in": "r²SCAN", "starting_structure": "a calculated one from the Open Quantum Materials Database"}, "values": {"net_doping_per_cm3": [1e+18, 1e+19, 1e+20, 1e+21], "seebeck_coefficient_microvolt_per_K": {"300 K": [-787, -589, -390, -190], "600 K": [-831, -632, -434, -234], "900 K": [-863, -665, -466, -268]}, "seebeck_coefficient_with_scattering_by_density_of_states_microvolt_per_K": {"300 K": [-764, -566, -368, -173], "600 K": [-827, -629, -431, -233], "900 K": [-865, -666, -468, -270]}, "seebeck_coefficient_by_axis_microvolt_per_K": {"a": {"300 K": [-788, -589, -390, -190], "600 K": [-827, -628, -430, -229], "900 K": [-856, -657, -459, -260]}, "c": {"300 K": [-786, -588, -389, -192], "600 K": [-840, -641, -443, -244], "900 K": [-878, -680, -481, -283]}}, "conductivity_over_relaxation_time_1e18_per_ohm_m_s": {"300 K": [0.0015, 0.015, 0.15, 1.3], "600 K": [0.00081, 0.0081, 0.081, 0.75], "900 K": [0.00058, 0.0058, 0.057, 0.55]}, "conductivity_over_relaxation_time_by_axis_1e18_per_ohm_m_s": {"a": {"300 K": [0.0015, 0.015, 0.15, 1.4], "600 K": [0.00084, 0.0084, 0.083, 0.77], "900 K": [0.00058, 0.0058, 0.057, 0.54]}, "c": {"300 K": [0.0014, 0.014, 0.13, 1.2], "600 K": [0.00077, 0.0077, 0.076, 0.71], "900 K": [0.00057, 0.0057, 0.057, 0.55]}}, "fermi_level_above_the_conduction_band_bottom_eV": {"300 K": [-0.2, -0.14, -0.08, -0.01], "600 K": [-0.44, -0.32, -0.2, -0.08], "900 K": [-0.69, -0.51, -0.33, -0.15]}, "conductivity_mass_in_electron_masses": {"300 K": [19, 19, 19, 21], "600 K": [35, 35, 35, 37], "900 K": [49, 49, 49, 52]}, "seebeck_mass_in_electron_masses": {"300 K": [9.7, 9.7, 9.6, 8.8], "600 K": [6.8, 6.8, 6.8, 6.4], "900 K": [5.8, 5.8, 5.8, 5.6]}, "highest_power_factor_over_relaxation_time_1e10_W_per_m_K2_s": {"300 K": 4.8, "600 K": 4.1, "900 K": 3.9}, "doping_at_that_power_factor_per_cm3": {"300 K": 9e+20, "600 K": 1e+21, "900 K": 1e+21}, "seebeck_coefficient_at_that_power_factor_microvolt_per_K": {"300 K": -197, "600 K": -234, "900 K": -268}, "gap_of_these_bands_eV": 8.27}, "ground_state": {"method": "r²SCAN", "program": "dft", "energy_above_hull_meV_per_atom": 23, "magnetic_order": "none"}, "notes_on_the_results": {"notes": ["The electrons are so heavy that they may hop rather than move in bands, which the calculation assumes.", "The bands are r²SCAN's, corrected by a fit to HSE06's own levels at 26 k-points. Near the edges the fit misses a point that is left out of it by about 3 meV, on average.", "The bands have a gap of 8.27 eV, against a gap of 6.69 eV in r²SCAN with spin–orbit coupling. HSE06 places f bands only roughly, so these results would be unreliable if the narrow f bands of La lay near a band edge, which this calculation doesn't tell.", "Within 0.3 eV of their bottom, the conduction bands have minima at the zone-boundary point k = (0.5, 0, 0.5) (one valley, in one spin–orbit branch), at the zone-boundary point k = (0.5, 0, 0.5) (3 valleys, in one spin–orbit branch, 0.01 eV higher), at the zone-boundary point k = (0, 1, 0.5) (one valley, 0.04 eV higher), at Γ (one valley, in one spin–orbit branch, 0.09 eV higher) and further off at other points. Here k is in the reciprocal axes of the conventional cell. Valleys with a barrier of under 15 meV between them count as one. Where the coupling parts the spins, a valley that is named for a point may lie beside it.", "The highest power factor is sought among the dopings of 10¹⁷ to 10²¹ per cm³ that give the coefficient the carriers' own sign, and leave the Fermi level within 0.5 eV of the gap. At 600 and 900 K it is still rising at one of those limits."]}, "run_times": {"this_property": ["r²SCAN+SOC single point with band energies, 4 runs (19 atoms, 54 k-points): from 12 s (bands at 4 k-points) to 48 s (bands at 40 k-points) on 16 vCPUs, summing to 1.8 min.", "Gaussian-process model of a hybrid's correction to the bands, 3 runs: 1 to 2 s each on 4 vCPUs (AMD EPYC), summing to 4 s.", "HSE06+SOC single point with band energies, 3 runs (19 atoms, 3×3×3 k-mesh, light settings): from 2.1 min (bands at 2 k-points) to 5.1 min (bands at 9 k-points) on 32 vCPUs (Intel Xeon), summing to 9.8 min.", "BoltzTraP2, band interpolation and Boltzmann transport (19 atoms, 58 bands, 26 irreducible k-points): 15 s on 4 vCPUs (AMD EPYC).", "BoltzTraP2, band interpolation and search for valleys (19 atoms, 58 bands, 26 irreducible k-points): 3 s on 4 vCPUs (AMD EPYC).", "Together these used 5.7 vCPU-hours."]}}